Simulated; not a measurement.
{"formula": "YBiO3", "space_group": "Pnma", "property": "vacancy", "of": {"defect": "Y vacancy", "charge": 0}, "method": {"name": "r²SCAN supercell, relaxed in a fixed cell", "program": "dft", "known_error": "In 25 pure metals the vacancy's energy was 0.3 eV from the measured one on average and up to 1.1 eV off, and five vacancies other than O's in compounds with a gap were 0.2 to 1.1 eV too low; no alloy or metallic compound was checked, and of magnetic compounds only two oxides, whose O vacancies were 0.3 and 0.9 eV too high."}, "notes": ["It is in a supercell of 80 atoms that repeats every 11.5 Å.", "In the compound the chemical potential of Y is at most its element's, and wherever it is lower, the vacancy costs less by as much.", "Only the neutral defect was calculated, though in a crystal with a gap a charged one may cost less.", "The values leave out spin–orbit coupling.", "The remaining notes are on the crystal's structure and ground state.", "With spin–orbit coupling a gap in r²SCAN is usually too narrow, so it needn't be nearer the real one than the gap without."], "caution": "Some of these results are doubtful; see the notes after them.", "values": {"formation_energy_with_its_atom_put_in_its_element_eV": 11.38, "the_same_with_no_atom_moved_eV": 15.02, "element_as": "hcp Y (space group P6_3/mmc, ferromagnetic in r²SCAN, unlike the real metal; the moments lower that metal by about 40 meV per Y atom)", "change_of_net_moment_muB": 1.0}, "structure": {"cell": {"a": 6.233, "b": 8.395, "c": 5.755}, "sites": [["Y", "4a", 0, 0, 0], ["Bi", "4c", 0.0302, 0.25, 0.4875], ["O", "4c", 0.4486, 0.25, 0.6484], ["O", "8d", 0.1798, 0.567, 0.6638]], "relaxed_in": "r²SCAN", "starting_structure": "a calculated one from the Alexandria database"}, "ground_state": {"method": "r²SCAN", "program": "dft", "energy_above_hull_meV_per_atom": 53, "magnetic_order": "none"}, "notes_on_the_results": {"notes": ["Relaxing moves the nearest atoms: 6 O by 0.16 to 0.38 Å outwards. That counts only the distance from the site, and the whole move is up to 0.79 Å. The distances that shorten by 0.4 Å or more, to under 3.6 Å, are 2 Bi–O from 2.77 to 2.20 Å, 3 Bi–O from 3.00 to 2.17 Å, 1 Bi–O from 3.02 to 2.33 Å, 1 O–Y from 4.25 to 3.55 Å, 2 O–O from 3.30 to 2.82 Å, 1 O–O from 4.49 to 3.29 Å and 1 more, which may include new bonds.", "The crystal's gap in r²SCAN is 3.35 eV, and the vacancy leaves 1.0 empty states in it, about 0.4 eV above the valence band, and 2.0 empty states in it, about 1.3 eV above the valence band.", "Many real oxides, nitrides and halides trap a hole on one or two anions beside a cation's vacancy, and a functional without exact exchange tends to spread it. So such a vacancy's empty levels may lie much deeper in the gap, and nothing here shows that it is a shallow acceptor.", "A learned potential (PET-OMat) gave DFT its first guess. It also pushed the atoms around this vacancy to look for other minima, and the lowest that it reached in that way led DFT to the form that counts. Such a search can miss a still lower one. Seven further starting structures for DFT had a new bond between two of the vacancy's anions, or one anion moved into the empty site. Those gave no clearly lower form. Also relaxed: the same site from its first guess, 0.31 eV higher (its largest move is O's 0.65 Å, its shortest new contact is Bi–O at 2.22 Å and its highest filled level lies about 0.5 eV above the valence band); the same site from a starting structure with an anion in the empty site, 0.83 eV higher (its largest move is O's 2.20 Å and its shortest new contact is O–O at 1.36 Å); the same site from a starting structure with bonded anions, 1.17 eV higher (its largest move is O's 1.20 Å and its shortest new contact is O–O at 1.33 Å); the same site from a starting structure with an anion in the empty site, 1.25 eV higher; the same site from a starting structure with bonded anions, 1.78 eV higher; the same site from a starting structure with bonded anions, 1.80 eV higher; the same site from a starting structure with bonded anions, 2.06 eV higher.", "The remaining notes are on the crystal's structure and ground state.", "Without spin–orbit coupling, a wide gap in r²SCAN of an oxide of Bi is typically within about 10% of the measured edge of absorption."]}, "run_times": {"this_property": ["The learned potential PET-OMat, relaxations of a supercell with a vacancy (79 atoms, 1 defect position): 66 s on 16 vCPUs (AMD EPYC).", "r²SCAN relaxation in a fixed cell, 20 runs (8 k-points): from 43 s (79 atoms, 8 steps) to 8.2 min (79 atoms, spin-polarised, 16 steps) on 16 vCPUs, summing to 50 min.", "r²SCAN single point, 22 runs (79 atoms, spin-polarised): from 29 s (8 k-points) to 4.2 min (16 k-points) on 16 vCPUs, summing to 29 min.", "r²SCAN single point, 2 runs (20 atoms): 11 s (32 k-points) and 21 s (64 k-points) on 4 vCPUs (Intel Xeon).", "Together these used 21 vCPU-hours.", "Its runs, timed or not, include those on the perfect crystal, but not any shared ones behind its element's energy."]}}